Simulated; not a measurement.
{"formula": "FeCo5Ni12", "space_group": "Cmmm", "property": "orbital make-up of the electronic states", "method": {"name": "r²SCAN, with Löwdin's projections of the states", "program": "our DFT code", "known_error": "In our tests on 61 crystals, our DFT code and VASP agreed within 0.05 eV on a centre and 1 point on a share nine times in ten, but another choice of orbitals often changes a share by 10 to 60% of itself, and typically moves a centre by 0.1 eV, or by 0.3 for an early metal's d and 0.7 for a metal's p."}, "notes": ["Our DFT code projects the states on free atoms' orbitals, made orthogonal by Löwdin's method, and our own script averages over energy, so counts and shares are approximate.", "A shell's centre is the mean energy of the middle 80% of its filled states, over all its element's atoms, and its marks are the means around their 10% and 90% points. Its count includes its share of the bonds, so a formally empty shell has one too.", "Energies are from the Fermi level, and states are counted down to −12 eV. A shell may have gaps between its marks, so its centre is a mean and needn't be a level. Weight in a distant band can pull a mark far out, and the centre too.", "Densities of states are of both spins, and are converged to about 5%, except beside narrow peaks and in dips. Those at the Fermi level are averaged over about 0.1 eV, so beside a steep edge they take in its tail.", "The rest of the states lies in shells that aren't named, such as most elements' outer s, or in no orbital, as between the atoms. Most metals' empty p shells aren't projected on, so their neighbours' counts and shares take in part of that weight.", "The remaining notes are on the crystal's structure and ground state.", "r²SCAN puts the magnetic metals Cr, Fe and Co too low in energy beside many of their compounds, so one that has been made can seem unstable, most of all where that element is among its competing phases.", "r²SCAN can give a metal moments that are too large, or that the real one lacks, and can choose the wrong order."], "structure": {"cell": {"a": 10.448, "b": 10.566, "c": 3.464}, "sites": [["Fe", "2a", 0, 0, 0], ["Co", "2c", 0.5, 0, 0.5], ["Co", "4g", 0.3338, 0, 0], ["Co", "4h", 0.1706, 0, 0.5], ["Ni", "4i", 0, 0.3337, 0], ["Ni", "4j", 0, 0.1661, 0.5], ["Ni", "8p", 0.1672, 0.1663, 0], ["Ni", "8q", 0.1661, 0.3334, 0.5]], "relaxed_in": "r²SCAN", "starting_structure": "a calculated one from the Alexandria database"}, "values": {"filled_shells": {"Fe 3d": {"electrons_per_atom": 6.6, "centre_eV": -3.42, "lower_mark_eV": -5.3, "upper_mark_eV": -1.2}, "Co 3d": {"electrons_per_atom": 7.7, "centre_eV": -2.96, "lower_mark_eV": -5.1, "upper_mark_eV": -0.9}, "Ni 3d": {"electrons_per_atom": 8.8, "centre_eV": -2.34, "lower_mark_eV": -4.3, "upper_mark_eV": -0.8}}, "states_at_the_fermi_level_per_eV_per_atom": 0.79, "mean_states_per_eV_per_atom_in_ranges_from_the_fermi_level": {"−1.5 to 0 eV": 1.58, "−0.3 to 0 eV": 0.8, "0 to 0.3 eV": 0.82, "0 to 1.5 eV": 0.87}, "shares_at_the_fermi_level_percent": {"Ni 3d": 55, "Co 3d": 31, "Fe 3d": 3, "the rest": 11}, "states_at_the_fermi_level_per_eV_per_atom_of_its_element": {"Fe 3d": 0.44, "Co 3d": 0.86, "Ni 3d": 0.65}}, "ground_state": {"method": "r²SCAN", "program": "our DFT code", "energy_above_hull_meV_per_atom": 16, "magnetic_order": "ferromagnetic"}, "notes_on_the_results": {"notes": ["Within 1.5 eV of the Fermi level the density of states, per eV and atom and averaged over about 0.1 eV, is highest (2.99) at −1.30 eV. Within 1.5 eV of the Fermi level it is lowest (0.46) at the upper end of that range."]}, "run_times": {"this_property": ["Our DFT code, r²SCAN single point with density of states (18 atoms, 250 k-points, 1,539-point k-mesh for the density of states, spin-polarised): 3.0 min on 16 vCPUs (Intel Xeon)."]}}